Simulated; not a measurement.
{"material": "Ru(0001) on LiGaO₂(010) (β-NaFeO₂ structure)", "family": "metal films on oxides and halides", "design": {"metal": "Ru(0001)", "substrate": "LiGaO2(010)"}, "interface": "Ru(0001) on LiGaO₂(010) (β-NaFeO₂ structure)", "metal_structure": "hcp", "model": "A clean film on a clean face, at 0 K. It is strained to a common cell with at least six of its atoms to a layer, and never to a smaller one or a multiple of that, even where the two lattices match, so it usually meets the face at many different sites. The work of adhesion is the work to part them, or twice the metal's surface energy if that is less. The contact angle follows from it by the Young–Dupré equation.", "method": "r²SCAN+rVV10 with PAW at 450 eV, in the DFT code. The learned potential PET-MAD searched for the face's reconstruction and the film's placing, and DFT relaxed the lowest that it found, with the ceramic's lower half held and the film's outer layers rigid. There is no dipole correction. Each material's crystal and surface energy, and an insulator's band edges, were calculated once beforehand, and aren't among this design's timed runs.", "check_against_measurements": {"summary": "The work of adhesion was compared with published wetting, mostly read at second hand (Harding 1970, Ogino 1973, Li 1992, Gladkikh 2015, and others). Nearly all is of liquid drops, whose works were divided by 0.78, the median ratio of the liquids' measured tensions to the calculated surface energies. On 46 pairs, changes were 0.73 J/m² off, against 0.84 for predicting none, but changes of substrate alone were no better than predicting none, and Fe, Co and Ni on silica came out about 1 J/m² too low. So the least change is supported only for a change of metal. A single contact angle, fitted to all pairs, does better, at 0.60. Pairs that reacted in the laboratory were left out, though some are allowed here, such as Ti on MgO. The angle was not scored, and the height and the barrier are unchecked. Three pairs that were found later, on Y₂O₃ and BaTiO₃, were missed by 0.4 to 0.6 J/m², and leave those figures nearly as they are. Only 16 of the listed crystals were compared, so the rest are unchecked, as are films of Sb, Bi and compounds.", "properties": {"work of adhesion": {"bar": "missed, with an error in a change of 0.73 J/m² where at most 0.45 was allowed, and 73% of signs right where 80% were needed", "least_change_taken_as_resolved": "0.8 J/m²"}}, "failed": {"a work of adhesion's change between two substrates": "an error in a change of 0.68 J/m², against a bar of 0.45 and 0.60 for predicting no change"}}, "work_of_adhesion_J_per_m2": 1.73, "work_to_part_J_per_m2": 1.73, "work_to_part_before_sides_relax_J_per_m2": 2.56, "work_to_part_by_PET_MAD_J_per_m2": 1.25, "given_back_as_sides_relax_J_per_m2": {"film": 0.1, "ceramic": 0.74}, "contact_angle_degrees": 118, "metal_surface_energy_J_per_m2": 3.24, "ceramic_surface_energy_mean_of_both_faces_J_per_m2": 1.57, "first_layer_above_highest_ceramic_atom_angstrom": 1.8, "first_layer_to_nearest_ceramic_atom": {"Ru–O": {"least_angstrom": 2.12, "mean_angstrom": 2.6, "film_atoms": 13, "film_atoms_near_the_least": 6, "near_means_within_angstrom": 0.35}, "Ru–Ga": {"least_angstrom": 2.4, "mean_angstrom": 2.99, "film_atoms": 13, "film_atoms_near_the_least": 4, "near_means_within_angstrom": 0.35}, "Ru–Li": {"least_angstrom": 2.62, "mean_angstrom": 3.18, "film_atoms": 13, "film_atoms_near_the_least": 5, "near_means_within_angstrom": 0.35}}, "in_the_top_angstrom_of_a_cell_of_the_bare_face": "2 O, 1 Li and 1 Ga", "area_angstrom2": 80.4, "film_principal_strains": [0.0292, -0.0454], "angle_as_laid_between_film_shortest_in_plane_bond_and_face_shortest_repeat_degrees": 8.8, "k_mesh": [4, 3, 1], "electron_barrier_with_HSE06_edges_eV": 1.65, "ceramic_HSE06_gap_on_its_mesh_eV": 5.12, "barrier_range_over_the_middle_atoms_eV": 0.22, "barrier_definition": "The bulk's HSE06 conduction edge, lined up on the electrostatic potential at the slab's middle atoms, less the slab's r²SCAN+rVV10 Fermi level. The range is the span of those atoms' line-ups. That span is between single sites of a thin, relaxed slab, and isn't the mean's error. In 173 test designs the innermost atoms alone moved the mean by at most about 0.25 eV.", "bulk_HSE06_and_r2SCAN_edges_seconds_on_16_CPUs": 58, "crystals": ["LiGaO₂ is indexed in Pna21, with a = 5.373 Å, b = 6.331 Å, c = 4.986 Å, as DFT relaxed it. It started from the Crystallography Open Database's entry 1526802, which PET-MAD relaxed first."], "structure_relaxed_by_PET_MAD": {"cell_angstrom": [[4.986, 5.373, 0.0], [-9.973, 5.373, 0.0], [0.0, 0.0, 30.793]], "elements": ["O", "O", "O", "Ga", "Ga", "Ga", "Li", "Li", "Li", "O", "O", "O", "O", "O", "O", "Li", "Li", "Li", "Ga", "Ga", "Ga", "O", "O", "O", "O", "O", "O", "Ga", "Ga", "Ga", "Li", "Li", "Li", "O", "O", "O", "O", "O", "O", "Li", "Li", "Li", "Ga", "Ga", "Ga", "O", "O", "O", "O", "O", "O", "Ga", "Ga", "Ga", "Li", "Li", "Li", "O", "O", "O", "O", "O", "O", "Li", "Li", "Li", "Ga", "Ga", "Ga", "O", "O", "O", "O", "O", "O", "Ga", "Ga", "Ga", "Li", "Li", "Li", "O", "O", "O", "O", "O", "O", "Li", "Li", "Li", "Ga", "Ga", "Ga", "O", "O", "O", "Ru", "Ru", "Ru", "Ru", "Ru", "Ru", "Ru", "Ru", "Ru", "Ru", "Ru", "Ru", "Ru", "Ru", "Ru", "Ru", "Ru", "Ru", "Ru", "Ru", "Ru", "Ru", "Ru", "Ru", "Ru", "Ru", "Ru", "Ru", "Ru", "Ru", "Ru", "Ru", "Ru", "Ru", "Ru", "Ru", "Ru", "Ru", "Ru", "Ru", "Ru", "Ru", "Ru", "Ru", "Ru", "Ru", "Ru", "Ru", "Ru", "Ru", "Ru", "Ru"], "positions_angstrom": [[-4.338, 10.361, 5.5], [0.648, 4.988, 5.5], [-4.338, 4.988, 5.5], [-5.042, 8.826, 5.855], [-0.056, 3.453, 5.855], [-5.042, 3.453, 5.855], [-7.501, 4.929, 5.558], [2.472, 4.929, 5.558], [-2.515, 4.929, 5.558], [-1.803, 8.482, 5.654], [-6.789, 8.482, 5.654], [-1.803, 3.11, 5.654], [-4.309, 7.698, 7.083], [0.677, 2.325, 7.083], [-4.309, 2.325, 7.083], [-4.926, 5.898, 7.061], [0.06, 0.525, 7.061], [0.06, 5.898, 7.061], [-2.461, 7.609, 7.132], [-7.447, 7.609, 7.132], [-2.461, 2.236, 7.132], [-1.905, 5.863, 7.204], [-6.891, 5.863, 7.204], [3.082, 5.863, 7.204], [-1.908, 8.547, 8.642], [-6.894, 8.547, 8.642], [-1.908, 3.174, 8.642], [-7.452, 4.931, 8.702], [2.52, 4.931, 8.702], [-2.466, 4.931, 8.702], [-4.935, 8.505, 8.771], [0.051, 3.132, 8.771], [-4.935, 3.132, 8.771], [-4.318, 10.375, 8.779], [0.669, 5.002, 8.779], [-4.318, 5.002, 8.779], [-1.822, 5.753, 10.229], [-6.808, 5.753, 10.229], [3.165, 5.753, 10.229], [-2.443, 7.621, 10.294], [-7.429, 7.621, 10.294], [-2.443, 2.248, 10.294], [-4.957, 5.82, 10.305], [0.029, 0.447, 10.305], [0.029, 5.82, 10.305], [-4.407, 7.576, 10.372], [0.58, 2.203, 10.372], [0.58, 7.576, 10.372], [-4.416, 10.268, 11.824], [0.576, 4.894, 11.825], [-4.41, 4.896, 11.822], [-4.946, 8.504, 11.883], [0.038, 3.132, 11.882], [-4.952, 3.136, 11.879], [-7.434, 4.934, 11.873], [2.545, 4.932, 11.874], [-2.443, 4.944, 11.88], [-1.818, 8.446, 11.962], [-6.801, 8.443, 11.965], [-1.815, 3.071, 11.948], [-4.313, 7.696, 13.43], [0.668, 2.313, 13.428], [0.673, 7.69, 13.418], [-4.939, 5.813, 13.474], [0.05, 0.429, 13.485], [0.038, 5.822, 13.467], [-2.46, 7.637, 13.482], [-7.452, 7.611, 13.465], [-2.466, 2.243, 13.452], [-1.916, 5.878, 13.568], [-6.922, 5.85, 13.541], [3.062, 5.855, 13.561], [-1.877, 8.57, 14.991], [-6.944, 8.55, 14.996], [-1.873, 3.18, 14.939], [-7.433, 4.946, 15.071], [2.479, 4.927, 15.039], [-2.452, 4.919, 15.051], [-4.938, 8.427, 15.163], [0.033, 3.115, 15.127], [-4.889, 3.143, 15.147], [-9.294, 4.95, 15.184], [0.639, 4.986, 15.172], [-4.298, 4.986, 15.152], [-1.797, 5.73, 16.586], [-6.759, 5.951, 16.472], [3.134, 5.779, 16.555], [-2.423, 7.572, 16.5], [-7.603, 7.621, 16.51], [-2.321, 2.241, 16.49], [-4.902, 5.762, 16.72], [-0.009, 0.174, 16.77], [0.11, 5.861, 16.717], [-4.248, 7.517, 16.814], [0.44, 2.074, 17.041], [0.77, 7.629, 16.774], [-3.036, 14.166, 18.996], [-4.124, 11.745, 18.923], [-0.32, 14.58, 18.866], [-4.566, 16.179, 19.057], [-5.656, 13.765, 18.841], [-1.954, 16.578, 18.829], [-7.212, 15.832, 18.774], [-8.528, 13.279, 18.806], [-8.82, 17.911, 18.853], [-9.961, 15.361, 18.937], [-6.102, 18.306, 18.977], [-11.515, 17.422, 18.918], [-12.611, 14.987, 18.956], [-3.068, 15.703, 21.048], [-4.29, 13.228, 21.038], [-0.448, 16.099, 20.931], [-4.628, 17.783, 21.039], [-5.871, 15.245, 20.986], [-6.964, 12.794, 20.894], [-7.36, 17.317, 20.955], [-8.462, 14.857, 20.93], [-8.877, 19.4, 20.976], [-10.013, 16.924, 20.974], [-11.193, 14.441, 21.047], [-1.574, 13.606, 21.0], [-12.712, 16.516, 21.017], [-3.014, 14.159, 23.165], [-4.164, 11.679, 23.165], [-0.329, 14.572, 23.165], [-4.548, 16.225, 23.165], [-5.699, 13.745, 23.165], [-1.863, 16.639, 23.165], [-7.233, 15.812, 23.165], [-8.384, 13.332, 23.165], [-8.767, 17.878, 23.165], [-9.918, 15.399, 23.165], [-6.082, 18.292, 23.165], [-11.452, 17.465, 23.165], [-12.603, 14.985, 23.165], [-3.142, 15.674, 25.293], [-4.292, 13.194, 25.293], [-0.457, 16.087, 25.293], [-4.676, 17.741, 25.293], [-5.827, 15.261, 25.293], [-6.977, 12.781, 25.293], [-7.361, 17.327, 25.293], [-8.512, 14.848, 25.293], [-8.895, 19.394, 25.293], [-10.046, 16.914, 25.293], [-11.196, 14.434, 25.293], [-1.608, 13.608, 25.293], [-12.731, 16.501, 25.293]]}, "structure_relaxed_by_DFT": {"cell_angstrom": [[4.986, 5.373, 0.0], [-9.973, 5.373, 0.0], [0.0, 0.0, 30.793]], "elements": ["O", "O", "O", "Ga", "Ga", "Ga", "Li", "Li", "Li", "O", "O", "O", "O", "O", "O", "Li", "Li", "Li", "Ga", "Ga", "Ga", "O", "O", "O", "O", "O", "O", "Ga", "Ga", "Ga", "Li", "Li", "Li", "O", "O", "O", "O", "O", "O", "Li", "Li", "Li", "Ga", "Ga", "Ga", "O", "O", "O", "O", "O", "O", "Ga", "Ga", "Ga", "Li", "Li", "Li", "O", "O", "O", "O", "O", "O", "Li", "Li", "Li", "Ga", "Ga", "Ga", "O", "O", "O", "O", "O", "O", "Ga", "Ga", "Ga", "Li", "Li", "Li", "O", "O", "O", "O", "O", "O", "Li", "Li", "Li", "Ga", "Ga", "Ga", "O", "O", "O", "Ru", "Ru", "Ru", "Ru", "Ru", "Ru", "Ru", "Ru", "Ru", "Ru", "Ru", "Ru", "Ru", "Ru", "Ru", "Ru", "Ru", "Ru", "Ru", "Ru", "Ru", "Ru", "Ru", "Ru", "Ru", "Ru", "Ru", "Ru", "Ru", "Ru", "Ru", "Ru", "Ru", "Ru", "Ru", "Ru", "Ru", "Ru", "Ru", "Ru", "Ru", "Ru", "Ru", "Ru", "Ru", "Ru", "Ru", "Ru", "Ru", "Ru", "Ru", "Ru"], "positions_angstrom": [[-4.338, 10.361, 5.5], [0.648, 4.988, 5.5], [-4.338, 4.988, 5.5], [-5.042, 8.826, 5.855], [-0.056, 3.453, 5.855], [-5.042, 3.453, 5.855], [-7.501, 4.929, 5.558], [2.472, 4.929, 5.558], [-2.515, 4.929, 5.558], [-1.803, 8.482, 5.654], [-6.789, 8.482, 5.654], [-1.803, 3.11, 5.654], [-4.309, 7.698, 7.083], [0.677, 2.325, 7.083], [-4.309, 2.325, 7.083], [-4.926, 5.898, 7.061], [0.06, 0.525, 7.061], [0.06, 5.898, 7.061], [-2.461, 7.609, 7.132], [-7.447, 7.609, 7.132], [-2.461, 2.236, 7.132], [-1.905, 5.863, 7.204], [-6.891, 5.863, 7.204], [3.082, 5.863, 7.204], [-1.908, 8.547, 8.642], [-6.894, 8.547, 8.642], [-1.908, 3.174, 8.642], [-7.452, 4.931, 8.702], [2.52, 4.931, 8.702], [-2.466, 4.931, 8.702], [-4.935, 8.505, 8.771], [0.051, 3.132, 8.771], [-4.935, 3.132, 8.771], [-4.318, 10.375, 8.779], [0.669, 5.002, 8.779], [-4.318, 5.002, 8.779], [-1.822, 5.753, 10.229], [-6.808, 5.753, 10.229], [3.165, 5.753, 10.229], [-2.443, 7.621, 10.294], [-7.429, 7.621, 10.294], [-2.443, 2.248, 10.294], [-4.957, 5.82, 10.305], [0.029, 0.447, 10.305], [0.029, 5.82, 10.305], [-4.407, 7.576, 10.372], [0.58, 2.203, 10.372], [0.58, 7.576, 10.372], [-4.412, 10.267, 11.814], [0.578, 4.89, 11.812], [-4.408, 4.892, 11.811], [-4.954, 8.509, 11.882], [0.031, 3.133, 11.883], [-4.96, 3.137, 11.88], [-7.436, 4.938, 11.877], [2.541, 4.932, 11.873], [-2.446, 4.943, 11.877], [-1.826, 8.448, 11.946], [-6.808, 8.442, 11.947], [-1.821, 3.071, 11.932], [-4.323, 7.694, 13.416], [0.665, 2.314, 13.42], [0.666, 7.681, 13.403], [-4.952, 5.816, 13.462], [0.044, 0.434, 13.48], [0.03, 5.818, 13.46], [-2.47, 7.634, 13.466], [-7.454, 7.615, 13.456], [-2.473, 2.236, 13.435], [-1.92, 5.879, 13.531], [-6.922, 5.858, 13.527], [3.064, 5.855, 13.528], [-1.896, 8.576, 14.964], [-6.93, 8.565, 14.968], [-1.888, 3.183, 14.914], [-7.442, 4.955, 15.06], [2.482, 4.94, 15.022], [-2.481, 4.92, 15.011], [-4.939, 8.431, 15.16], [0.02, 3.123, 15.123], [-4.918, 3.134, 15.135], [-9.3, 4.978, 15.145], [0.642, 4.987, 15.118], [-4.323, 4.979, 15.086], [-1.827, 5.74, 16.527], [-6.777, 5.953, 16.468], [3.154, 5.842, 16.495], [-2.438, 7.57, 16.453], [-7.563, 7.628, 16.461], [-2.413, 2.26, 16.436], [-4.903, 5.719, 16.688], [-0.001, 0.186, 16.75], [0.078, 5.82, 16.683], [-4.266, 7.49, 16.786], [0.495, 2.121, 17.07], [0.681, 7.625, 16.781], [-3.045, 14.142, 18.915], [-4.126, 11.712, 18.909], [-0.302, 14.57, 18.827], [-4.549, 16.156, 19.018], [-5.65, 13.736, 18.814], [-1.928, 16.572, 18.809], [-7.208, 15.808, 18.773], [-8.498, 13.261, 18.803], [-8.805, 17.889, 18.829], [-9.903, 15.378, 18.914], [-6.05, 18.29, 18.914], [-11.488, 17.39, 18.872], [-12.592, 14.972, 18.894], [-3.077, 15.665, 20.979], [-4.264, 13.208, 20.989], [-0.429, 16.071, 20.901], [-4.621, 17.748, 20.985], [-5.831, 15.235, 20.942], [-6.939, 12.78, 20.883], [-7.332, 17.315, 20.904], [-8.459, 14.841, 20.912], [-8.858, 19.392, 20.919], [-10.0, 16.904, 20.937], [-11.168, 14.428, 20.969], [-1.562, 13.601, 20.93], [-12.697, 16.487, 20.951], [-3.002, 14.143, 23.078], [-4.152, 11.663, 23.078], [-0.317, 14.556, 23.078], [-4.536, 16.209, 23.078], [-5.686, 13.73, 23.078], [-1.851, 16.623, 23.078], [-7.221, 15.796, 23.078], [-8.372, 13.316, 23.078], [-8.755, 17.863, 23.078], [-9.906, 15.383, 23.078], [-6.07, 18.276, 23.078], [-11.44, 17.449, 23.078], [-12.591, 14.97, 23.078], [-3.13, 15.658, 25.206], [-4.28, 13.178, 25.206], [-0.445, 16.072, 25.206], [-4.664, 17.725, 25.206], [-5.814, 15.245, 25.206], [-6.965, 12.765, 25.206], [-7.349, 17.312, 25.206], [-8.499, 14.832, 25.206], [-8.883, 19.378, 25.206], [-10.034, 16.898, 25.206], [-11.184, 14.418, 25.206], [-1.595, 13.592, 25.206], [-12.719, 16.485, 25.206]]}, "notes_on_the_results": {"warnings": ["The ceramic's top, from which the height is taken, is at its highest O, and 0.38 Å above the bare face's. Of the atoms in its outer 1 Å, 2 of 6 O have risen by 0.10 to 0.38 Å, 3 of 3 Ga have risen by 0.36 to 0.42 Å and 3 of 3 Li have sunk by 0.17 to 0.19 Å. The rest have kept their heights within 0.1 Å."]}, "run_times": ["search of a film's placings with PET-MAD (148 atoms): 120 s on 16 vCPUs (AMD EPYC).", "r²SCAN+rVV10 relaxation of a slab, 5 runs (52 to 148 atoms): 52 to 607 s each on 16 vCPUs (AMD EPYC).", "r²SCAN+rVV10 levels of a slab (148 atoms): 190 s on 16 vCPUs (AMD EPYC)."]}